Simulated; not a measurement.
{"formula": "MnB4", "space_group": "Pnnm", "property": "magnetic ground state among collinear orders", "method": {"name": "r²SCAN", "program": "dft", "known_error": "On metals of V to Ni other than oxides and halides in our tests, it told rightly whether a magnet has a net moment or is an antiferromagnet in 82 of 96, made strong magnets' net moments 14% too large on average, and gave moments to 13 of 22 that have no magnetic order."}, "notes": ["The moments are spins alone, and a site's is that within a sphere whose radius is about 0.4 of its atom's shortest bond.", "r²SCAN can give a metal moments that are too large, or that the real one lacks, and can choose the wrong order."], "caution": "Some of these results are doubtful; see the notes after them.", "values": {"magnetic_order": "antiferromagnetic", "kind_of_order_is_decided_in_this_method": true, "net_moment_μB_per_formula_unit": 0.0, "site_moments_μB": {"Mn": [0.74, -0.74]}, "list_of_orders": [{"order": "the ground state's order (spins opposed in none of the Mn–Mn pairs at 2.94 Å, all at 3.81 Å and none at 5.33 Å)", "energy_meV_per_magnetic_atom": -14.2}, {"order": "spins opposed in none of the Mn–Mn pairs at 2.94 Å, half at 3.81 Å and all at 5.33 Å", "energy_meV_per_magnetic_atom": -10.1}, {"order": "spins opposed in none of the Mn–Mn pairs at 2.94 Å, half at 3.81 Å and none at 5.33 Å", "energy_meV_per_magnetic_atom": -8.1}, {"order": "parallel spins", "energy_meV_per_magnetic_atom": 0}, {"order": "spins opposed in all of the Mn–Mn pairs at 2.94 Å, half at 3.81 Å and none at 5.33 Å (0.4 μB on Mn)", "energy_meV_per_magnetic_atom": 130}]}, "structure": {"cell": {"a": 4.594, "b": 5.336, "c": 2.938}, "sites": [["Mn", "2a", 0, 0, 0], ["B", "4g", 0.1665, 0.3691, 0], ["B", "4g", 0.2345, 0.6835, 0]], "relaxed_in": "r²SCAN", "starting_structure": "a calculated one from the Materials Project"}, "ground_state": {"method": "r²SCAN", "program": "dft", "energy_above_hull_meV_per_atom": 0}, "notes_on_the_results": {"notes": ["By their coarse meshes of k-points, the list's energies can be several meV off.", "Spins are parallel out to 2.94 Å, and opposed in all of the Mn–Mn pairs at 3.81 Å and in none at 4.59 Å. The spins form alternating (010) layers, 2.7 Å apart.", "This is the lowest state found from 18 collinear starts. The list's distances and energies, per Mn, are from rougher runs with fewer k-points, on the structure relaxed from parallel spins. With the two compared states relaxed and with the full k-points, this state lies 14.8 meV per Mn below parallel spins. The list leaves out further states, from +46 up."]}}